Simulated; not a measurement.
{"formula": "Be4B", "space_group": "P4/nmm", "property": "the elastic constants, and the bulk, shear and Young's moduli, in HSE06+D3", "method": {"name": "small strains in HSE06, starting from the crystal as relaxed in HSE06+D3", "program": "dft", "run_in": "HSE06+D3", "as_run": ["The DFT code strained the relaxed crystal in HSE06+D3. Its stresses are corrected for a coarse k-mesh by runs of r²SCAN+rVV10. r²SCAN+rVV10 has next to no gap there, so a second coarse mesh checks that correction."], "in_general": "The crystal is relaxed in HSE06, with D3 dispersion if its ground state is in HSE06+D3 or has layers, chains or molecules, and strained slightly along each independent direction, in its magnetic order. Each cell's atoms are relaxed on a coarse k-mesh, and r²SCAN's change of stress on a fine one corrects for that, except in magnetic, correlated or nearly gapless insulators. The moduli are Hill's means at 0 K. The DFT code relaxes the crystal and each strained cell's atoms, and gives the stresses. Our own scripts combine them and fit the constants.", "caveats": ["Those differ slightly, which adds to the error of any difference between the runs, and can by itself fail a check."]}, "notes": ["The DFT code strained the relaxed crystal in HSE06+D3. Its stresses are corrected for a coarse k-mesh by runs of r²SCAN+rVV10. r²SCAN+rVV10 has next to no gap there, so a second coarse mesh checks that correction."], "structure": {"origin_choice": 2, "cell": {"a": 3.286, "c": 6.892}, "sites": [["Be", "2a", 0.75, 0.25, 0], ["Be", "2c", 0.25, 0.25, 0.4794], ["Be", "4f", 0.75, 0.25, 0.3041], ["B", "2c", 0.25, 0.25, 0.1692]], "relaxed_in": "HSE06+D3", "starting_structure": "a measured one from the Crystallography Open Database"}, "values": {"bulk_modulus_in_HSE06+D3_in_GPa": 152, "shear_modulus_in_HSE06+D3_in_GPa": 177, "Young's_modulus_in_HSE06+D3_in_GPa": 382}, "notes_on_the_results": {"notes": ["Elastic constants in GPa (atoms relaxed under strains of about 2%, x along a and y in the plane of a and b): C₁₁ = 425, C₁₂ = −20.7, C₁₃ = 51.2, C₃₃ = 352, C₄₄ = 201, C₆₆ = 129.", "A polycrystal, by Hill's mean: bulk modulus 152 GPa, shear modulus 177 GPa, Young's modulus 382 GPa, Poisson's ratio 0.08.", "With 216 k-points on the coarse mesh in place of 144, the bulk and shear moduli are 152 and 179 GPa, and single strains' stiffnesses move by up to 3%.", "Held at HSE06+D3's lattice and not its own, and with its atoms relaxed, r²SCAN+rVV10 gives a bulk modulus of 167 GPa and a shear modulus of 177 GPa."], "on_the_method": {"caveats": ["With 216 k-points on the coarse mesh in place of 144, the bulk and shear moduli are 152 and 179 GPa, and single strains' stiffnesses move by up to 3%."]}}, "run_times": {"this_calculation": ["r²SCAN+rVV10 relaxation in a fixed cell for the elastic constants, 5 runs (10 atoms, 2,916 k-points): from 9 s (4 steps) to 26 s (5 steps) on 16 vCPUs (AMD EPYC), summing to 89 s.", "HSE06+D3 relaxation in a fixed cell for the elastic constants, 4 runs (10 atoms, 144 k-points): from 54 s to 3.7 min (both of those: 5 steps) on 16 vCPUs, summing to 7.2 min.", "r²SCAN+rVV10 single point for the elastic constants, 8 runs (10 atoms): from 5 s (144 k-points) to 6 s (216 k-points) on 4 vCPUs (Intel Xeon), summing to 44 s.", "r²SCAN+rVV10 single point for the elastic constants, 4 runs (10 atoms, 2,916 k-points): 4 to 14 s each on 16 vCPUs, summing to 29 s.", "HSE06+D3 single point for the elastic constants, 4 runs (10 atoms, 216 k-points): 10 to 18 s each on 16 vCPUs (AMD EPYC), summing to 56 s.", "Together these used 2.7 vCPU-hours."]}}